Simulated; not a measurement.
{"material": "amorphous SiO₂/largely crystalline HfO₂ with an oxide layer of 75% Ta and 25% V", "family": "dipole layers between amorphous silica and largely crystalline hafnia", "design": {"dopant": "Ta", "codopant": "V", "share": 25}, "added_cations_1e14_per_cm2": {"Ta": 5.44, "V": 1.81}, "method": "Learned potentials made this structure. NEP89 quenched the two films, and PET-MAD relaxed them, and then, with every mass set to 25 u, melted the middle of the stack at 5000 K, held it at 3200 K for 4.5 ps, cooled it to 1400 K in 9 ps and then to 100 K, and relaxed it. r²SCAN at 500 eV (PAW, Γ point, dipole correction) then relaxed it for up to 12 steps, towards 0.12 eV/Å. Atoms tagged 0 stayed where the potentials put them, and those tagged 2 moved as one body. The undoped stacks' and crystalline oxides' values were calculated beforehand in the DFT code, with the same PAW files. A threshold shift is the vacuum step of a blank, which is the same stack with a layer of HfO₂, less this stack's.", "check_against_measurements": "This method missed its check: for six elements, differences between mean shifts were 0.32 V off, where 0.25 was allowed and predicting no change gives 0.44. That supports a large change's direction, and not its size. The other quantities are unchecked. No measured shift was compared for V.", "limits": "There is no silicon channel, gate metal or fixed charge, and the layer was put at the interface by hand. The potentials have no explicit long-range electrostatics. PET-MAD's energies favour large dipoles more than r²SCAN's do, so it probably exaggerates differences between layers. The slab's free faces can set its gap. The melt's height is fixed by an assumed volume for each oxide, which the added thickness mostly repeats.", "note": "This is one small glass. Its step scatters from glass to glass by 0.6 to 1.2 V, depending on the layer, so only the mean of many is a prediction. A state's shares are as the DFT code divides it among the atoms, and another division would give other shares.", "zero_of_the_shifts": "The blank only adds HfO₂ to HfO₂, which should shift nothing, yet its vacuum step lies 0.26 ± 0.05 V from that of the stack with no layer, for an unknown cause. So the zero of these shifts is unsure by about that much, and those from the blank were mostly more negative than the measured ones. This layer's mean shift is negative from the blank and positive from the stack with no layer, so the calculation doesn't show which way it moves a threshold.", "threshold_shift_of_all_cells_V": {"mean": -0.199, "standard_error": 0.051, "cells": 126, "mean_from_the_stack_with_no_layer": 0.058}, "r2SCAN": {"vacuum_step_hafnia_less_silica_eV": -1.971, "slab_gap_eV": 1.869, "highest_filled_state_shares": {"O": 0.94, "Si": 0.0, "Hf": 0.03, "V": 0.0, "Ta": 0.02}, "lowest_empty_state_shares": {"O": 0.27, "Si": 0.0, "Hf": 0.04, "V": 0.69, "Ta": 0.01}, "threshold_shift_V": 0.741, "largest_force_left_eV_per_angstrom": 0.114, "dopants": {"Ta": {"effective_coordination_number": 5.05, "oxygen_bond_angstrom": 1.95, "share_of_its_oxygens_on_Si": 0.11, "share_of_its_oxygens_on_Hf": 0.71}, "V": {"effective_coordination_number": 4.38, "oxygen_bond_angstrom": 1.78, "share_of_its_oxygens_on_Si": 0.1, "share_of_its_oxygens_on_Hf": 0.8}}, "Si_O_Si_bridges": 45, "oxygens_on_one_Si": 6, "O_O_bonds": 0}, "structure_from_the_learned_potentials": {"cell_angstrom": [10.5, 10.5, 30.0], "elements": "O Si O O Si Si O O O O O Si O Si O Si O O Si O O O O Si Si O Si O Si O Si O O O Si Si O O Si O O O Si O Si O Si Si Si O O O Si Si O O O Si O O O O O O O Si O O O O O O O O O Hf Hf O O O O O O O O Hf O O O O O O O Hf O O O O O O Hf Hf O O O O Hf O Hf Hf O O O Hf Hf O O O O Hf O O O Hf O Hf O O O Hf Hf Hf O Hf O Hf O Hf Hf Hf Hf O O Hf O O O O O O V Ta O Ta O O O Ta Ta O O V O O O O Ta O O O O Ta", "tags": "1000001100100110001011011011110010101011100100010011000011100010000010102122111222221221122212122111122111111221111212211121222222222211112211111111111111111111111111111111", "positions_angstrom": [[8.345, 9.492, 9.736], [5.124, 1.172, 6.335], [5.323, 3.706, 8.673], [8.865, 1.651, 6.038], [7.66, 2.62, 6.557], [10.136, 1.412, 7.008], [9.687, 2.928, 13.013], [3.968, 0.401, 10.324], [8.237, 4.099, 6.305], [4.528, 6.225, 8.679], [10.091, 9.965, 12.221], [8.641, 9.618, 8.165], [7.549, 8.554, 5.314], [3.138, 1.735, 12.851], [2.86, 3.085, 12.05], [0.167, 6.698, 8.699], [8.772, 8.165, 7.463], [3.753, 8.69, 9.14], [2.916, 10.003, 9.518], [9.89, 0.076, 7.887], [0.892, 3.765, 10.326], [4.628, 1.132, 12.588], [0.75, 8.021, 7.903], [9.481, 6.873, 11.62], [0.783, 0.186, 11.429], [2.434, 0.303, 8.199], [7.236, 8.774, 10.673], [8.185, 7.953, 11.773], [2.185, 4.243, 11.176], [3.312, 4.547, 10.078], [5.025, 7.752, 8.724], [9.002, 6.321, 5.495], [6.135, 1.759, 10.39], [10.246, 2.674, 8.037], [8.744, 3.753, 11.952], [6.013, 2.256, 8.87], [7.372, 3.333, 12.72], [3.163, 4.462, 7.276], [10.312, 2.713, 9.734], [1.818, 5.467, 12.176], [6.27, 9.844, 11.412], [3.552, 1.296, 5.955], [1.809, 5.321, 6.974], [1.844, 0.796, 12.534], [9.44, 5.14, 6.523], [1.423, 5.681, 8.527], [2.34, 0.419, 6.589], [1.392, 6.494, 13.387], [8.935, 7.883, 5.855], [7.305, 10.165, 7.441], [1.664, 9.669, 10.484], [0.738, 5.864, 14.719], [4.047, 4.688, 8.668], [1.264, 8.144, 6.354], [5.156, 1.198, 7.973], [0.493, 4.634, 6.253], [6.256, 7.835, 9.797], [5.294, 0.637, 11.213], [8.918, 3.208, 10.414], [9.471, 5.82, 8.001], [0.996, 1.225, 6.183], [10.416, 8.448, 5.45], [0.088, 7.315, 12.717], [2.024, 6.709, 6.107], [6.22, 2.295, 5.845], [6.49, 9.203, 6.392], [7.465, 2.416, 8.161], [5.609, 8.139, 7.248], [10.157, 7.066, 10.163], [2.268, 9.375, 6.067], [0.233, 1.282, 10.356], [5.518, 10.246, 5.658], [4.342, 5.081, 24.637], [0.458, 7.469, 18.628], [6.827, 10.33, 22.869], [8.302, 3.331, 24.256], [9.909, 6.869, 20.228], [10.491, 8.52, 21.122], [2.692, 7.354, 13.885], [1.577, 3.327, 22.87], [4.344, 8.579, 24.633], [6.824, 3.332, 22.873], [9.549, 3.339, 22.669], [4.345, 1.58, 24.634], [8.927, 2.944, 15.793], [5.712, 5.081, 23.163], [4.302, 10.332, 22.676], [2.625, 2.442, 20.559], [6.635, 5.1, 16.571], [1.577, 6.827, 22.872], [1.902, 1.575, 24.684], [9.597, 1.583, 24.622], [5.322, 1.614, 20.949], [0.463, 5.078, 23.155], [8.229, 1.385, 20.652], [7.156, 8.582, 24.684], [1.901, 5.075, 24.685], [7.805, 3.558, 19.448], [7.918, 6.92, 19.816], [5.766, 10.319, 19.079], [5.503, 10.234, 16.946], [0.466, 8.576, 23.153], [4.298, 6.833, 22.678], [3.871, 9.087, 17.332], [5.741, 8.562, 20.975], [6.807, 8.571, 17.386], [4.386, 10.192, 20.496], [2.062, 7.71, 16.613], [8.877, 9.472, 13.748], [0.467, 1.577, 23.152], [7.157, 1.58, 24.683], [5.509, 5.125, 21.102], [0.698, 10.278, 19.475], [2.037, 8.919, 18.38], [4.233, 3.653, 20.46], [1.902, 8.579, 24.684], [1.106, 10.314, 17.164], [6.826, 6.83, 22.874], [1.579, 10.328, 22.867], [0.047, 3.132, 16.879], [10.38, 5.023, 20.832], [3.152, 5.269, 20.047], [9.595, 5.083, 24.629], [9.378, 3.203, 20.505], [9.597, 8.579, 24.624], [8.303, 6.829, 24.257], [4.297, 3.336, 22.678], [9.55, 6.832, 22.668], [7.155, 5.08, 24.687], [3.047, 3.326, 24.262], [8.303, 10.329, 24.254], [5.714, 1.58, 23.162], [9.553, 10.331, 22.668], [3.049, 10.327, 24.26], [8.172, 9.385, 19.563], [6.702, 1.862, 19.38], [0.261, 1.633, 21.043], [4.311, 6.747, 20.523], [3.049, 6.826, 24.262], [5.715, 8.581, 23.162], [9.577, 10.336, 20.605], [5.508, 7.124, 18.947], [6.666, 1.581, 17.367], [0.224, 6.744, 16.439], [5.076, 9.529, 15.174], [3.043, 0.309, 19.137], [5.228, 3.237, 18.743], [4.094, 1.264, 16.709], [10.265, 2.449, 18.769], [3.297, 2.162, 14.409], [3.055, 2.392, 16.109], [1.569, 1.571, 19.344], [7.535, 0.475, 13.689], [3.616, 8.247, 15.404], [5.02, 6.991, 15.668], [3.171, 8.456, 20.137], [1.215, 1.987, 15.617], [8.19, 2.205, 14.152], [5.882, 3.431, 16.672], [9.704, 0.688, 14.624], [7.591, 7.985, 14.605], [6.842, 8.183, 19.395], [8.946, 5.38, 11.875], [6.439, 2.732, 15.067], [8.735, 6.736, 16.703], [4.026, 3.835, 16.272], [6.986, 7.108, 16.104], [0.386, 4.963, 17.242], [10.296, 8.798, 15.166], [2.076, 2.607, 17.779], [2.491, 9.843, 14.764], [0.858, 10.436, 15.356]]}, "structure_after_r2SCAN": {"cell_angstrom": [10.5, 10.5, 30.0], "elements": "O Si O O Si Si O O O O O Si O Si O Si O O Si O O O O Si Si O Si O Si O Si O O O Si Si O O Si O O O Si O Si O Si Si Si O O O Si Si O O O Si O O O O O O O Si O O O O O O O O O Hf Hf O O O O O O O O Hf O O O O O O O Hf O O O O O O Hf Hf O O O O Hf O Hf Hf O O O Hf Hf O O O O Hf O O O Hf O Hf O O O Hf Hf Hf O Hf O Hf O Hf Hf Hf Hf O O Hf O O O O O O V Ta O Ta O O O Ta Ta O O V O O O O Ta O O O O Ta", "tags": "1000001100100110001011011011110010101011100100010011000011100010000010102122111222221221122212122111122111111221111212211121222222222211112211111111111111111111111111111111", "positions_angstrom": [[8.339, 9.505, 9.736], [5.124, 1.172, 6.335], [5.323, 3.706, 8.673], [8.865, 1.651, 6.038], [7.66, 2.62, 6.557], [10.136, 1.412, 7.008], [9.639, 2.91, 12.936], [3.95, 0.423, 10.308], [8.237, 4.099, 6.305], [4.528, 6.225, 8.679], [10.093, 9.978, 12.221], [8.641, 9.618, 8.165], [7.549, 8.554, 5.314], [3.126, 1.736, 12.798], [2.852, 3.086, 12.007], [0.167, 6.698, 8.699], [8.772, 8.165, 7.463], [3.753, 8.69, 9.14], [2.913, 10.0, 9.511], [9.89, 0.076, 7.887], [0.871, 3.764, 10.316], [4.612, 1.12, 12.567], [0.75, 8.021, 7.903], [9.463, 6.887, 11.599], [0.768, 0.193, 11.398], [2.434, 0.303, 8.199], [7.223, 8.775, 10.652], [8.171, 7.958, 11.75], [2.168, 4.245, 11.147], [3.299, 4.549, 10.064], [5.025, 7.752, 8.724], [9.002, 6.321, 5.495], [6.14, 1.749, 10.388], [10.246, 2.674, 8.037], [8.71, 3.773, 11.893], [6.013, 2.256, 8.87], [7.327, 3.381, 12.651], [3.163, 4.462, 7.276], [10.293, 2.719, 9.718], [1.788, 5.468, 12.139], [6.24, 9.827, 11.384], [3.552, 1.296, 5.955], [1.809, 5.321, 6.974], [1.813, 0.816, 12.513], [9.44, 5.14, 6.523], [1.423, 5.681, 8.527], [2.34, 0.419, 6.589], [1.365, 6.494, 13.341], [8.935, 7.883, 5.855], [7.305, 10.165, 7.441], [1.654, 9.672, 10.474], [0.718, 5.854, 14.672], [4.047, 4.688, 8.668], [1.264, 8.144, 6.354], [5.156, 1.198, 7.973], [0.493, 4.634, 6.253], [6.265, 7.819, 9.781], [5.282, 0.63, 11.193], [8.889, 3.237, 10.36], [9.471, 5.82, 8.001], [0.996, 1.225, 6.183], [10.416, 8.448, 5.45], [0.061, 7.325, 12.7], [2.024, 6.709, 6.107], [6.22, 2.295, 5.845], [6.49, 9.203, 6.392], [7.465, 2.416, 8.161], [5.609, 8.139, 7.248], [10.148, 7.083, 10.153], [2.268, 9.375, 6.067], [0.191, 1.285, 10.347], [5.518, 10.246, 5.658], [4.247, 5.082, 24.465], [0.39, 7.518, 18.484], [6.731, 10.331, 22.698], [8.206, 3.332, 24.084], [9.826, 6.879, 20.059], [10.404, 8.52, 20.96], [2.656, 7.377, 13.805], [1.481, 3.328, 22.699], [4.249, 8.58, 24.462], [6.728, 3.332, 22.702], [9.454, 3.34, 22.497], [4.249, 1.581, 24.462], [8.84, 3.019, 15.696], [5.616, 5.082, 22.992], [4.207, 10.333, 22.505], [2.529, 2.465, 20.381], [6.59, 5.104, 16.424], [1.482, 6.828, 22.701], [1.807, 1.576, 24.512], [9.501, 1.584, 24.451], [5.253, 1.621, 20.794], [0.368, 5.079, 22.984], [8.175, 1.407, 20.505], [7.061, 8.583, 24.513], [1.806, 5.076, 24.514], [7.742, 3.587, 19.303], [7.846, 6.949, 19.646], [5.713, 10.317, 18.935], [5.465, 10.29, 16.792], [0.371, 8.577, 22.982], [4.203, 6.834, 22.506], [3.828, 9.154, 17.184], [5.673, 8.558, 20.815], [6.76, 8.606, 17.25], [4.329, 10.201, 20.332], [2.025, 7.736, 16.516], [8.845, 9.499, 13.706], [0.372, 1.578, 22.981], [7.062, 1.58, 24.512], [5.424, 5.125, 20.932], [0.633, 10.264, 19.324], [1.995, 8.95, 18.244], [4.149, 3.656, 20.283], [1.807, 8.58, 24.512], [1.157, 10.456, 17.054], [6.73, 6.831, 22.702], [1.484, 10.329, 22.696], [-0.018, 3.189, 16.733], [10.308, 5.039, 20.675], [3.093, 5.274, 19.844], [9.5, 5.084, 24.458], [9.319, 3.218, 20.331], [9.502, 8.58, 24.453], [8.207, 6.83, 24.086], [4.202, 3.337, 22.507], [9.454, 6.832, 22.497], [7.06, 5.081, 24.515], [2.952, 3.327, 24.091], [8.208, 10.33, 24.082], [5.619, 1.581, 22.991], [9.457, 10.332, 22.497], [2.954, 10.328, 24.088], [8.1, 9.41, 19.398], [6.654, 1.872, 19.238], [0.196, 1.627, 20.867], [4.251, 6.743, 20.339], [2.953, 6.827, 24.091], [5.62, 8.582, 22.99], [9.506, 10.336, 20.436], [5.444, 7.142, 18.761], [6.669, 1.588, 17.247], [0.178, 6.775, 16.369], [5.042, 9.577, 15.034], [2.99, 0.324, 19.01], [5.179, 3.238, 18.597], [4.113, 1.374, 16.64], [10.19, 2.44, 18.595], [3.288, 2.18, 14.346], [3.018, 2.462, 16.02], [1.492, 1.563, 19.168], [7.5, 0.493, 13.568], [3.58, 8.291, 15.298], [4.975, 7.035, 15.575], [3.114, 8.454, 19.966], [1.173, 2.078, 15.462], [8.127, 2.223, 14.064], [5.824, 3.441, 16.546], [9.609, 0.726, 14.627], [7.555, 8.001, 14.511], [6.767, 8.215, 19.211], [8.936, 5.393, 11.854], [6.347, 2.714, 14.947], [8.686, 6.781, 16.623], [3.979, 3.917, 16.151], [6.944, 7.111, 15.994], [0.3, 5.002, 17.198], [10.279, 8.869, 15.124], [2.018, 2.646, 17.636], [2.459, 9.885, 14.664], [0.842, 10.528, 15.252]]}, "run_times": ["melt and quench of 2 cells with the learned potential PET-MAD, 64 runs (172 atoms): 2,149 to 5,078 s each on 4 vCPUs (AMD EPYC, Intel Xeon).", "r²SCAN relaxation, 128 runs (172 atoms): 144 to 738 s each on 16 vCPUs (AMD EPYC, Intel Xeon).", "HSE06 single point, 4 runs (172 atoms): 580 to 1,245 s each on 16 vCPUs (AMD EPYC, Intel Xeon)."]}